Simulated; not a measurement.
{"formula": "W2As3", "space_group": "C2/m", "property": "surface energy and work function", "of": {"face": "(0 0 1)", "termination": "WAs, with As at 0.45 Å beneath it as cut"}, "method": {"name": "r²SCAN on a slab", "program": "dft", "known_error": "In our r²SCAN tests, work functions were 0.2 eV too low on average and up to 0.7 (37 faces of 16 crystals), and five elements' mean surface energies within 21% of measurement; compounds' are untested."}, "notes": ["The surface stress is rough: in our test on one face of a metal, it went from 0.8 to 1.9 N/m with the mesh and the thickness.", "The cut breaks 9.0 W–As (2.53 Å), 9.0 W–W (2.93 Å) and 4.5 As–As (2.49 Å) bonds per nm², for the two new faces together.", "The slab is bare and stoichiometric. A learned potential (PET-OMat) chose its cut and starting positions, from which r²SCAN relaxed it. A reconstruction may have been missed, and no other thickness was tried.", "The values leave out spin–orbit coupling."], "structure": {"cell": {"a": 13.346, "b": 3.319, "c": 9.612, "beta": 124.82}, "sites": [["W", "4i", 0.1529, 0, 0.3727], ["W", "4i", 0.2522, 0, 0.1274], ["As", "4i", 0.0854, 0, 0.8135], ["As", "4i", 0.3752, 0, 0.4542], ["As", "4i", 0.3942, 0, 0.8688]], "relaxed_in": "r²SCAN", "starting_structure": "a calculated one from the Materials Project", "slab": {"atoms": 20, "thickness_A": 15.8, "surface_cell": {"a": 3.32, "b": 6.88, "gamma": 104.0}}}, "values": {"surface_energy_J_per_m2": 1.54, "work_function_eV": 4.53, "tensile_surface_stress_averaged_over_directions_N_per_m": 2.2, "outer_atoms_move_out_from_slab_middle_A": {"As": 0.15, "W": -0.22}}, "ground_state": {"method": "r²SCAN", "program": "dft", "energy_above_hull_meV_per_atom": 0, "magnetic_order": "none"}, "run_times": {"this_property": ["The learned potential PET-OMat, first guess at the structure, which DFT may not use (10 atoms): 8 s on 4 vCPUs (Intel Xeon).", "The learned potential PET-OMat, screening and relaxations of candidate slabs, 3 runs (at most 112 atoms): from 29 s (1 face) to 4.2 min (15 faces) on 16 vCPUs, summing to 5.5 min.", "r²SCAN relaxation in a fixed cell, 4 runs (cell with vacuum): from 53 s (20 atoms, 66 k-points, 6 steps) to 2.6 min (40 atoms, 30 k-points, 6 steps) on 16 vCPUs, summing to 5.6 min.", "r²SCAN single point, 2 runs: 1.9 min (10 atoms, 1,224 k-points) and 2.9 min (30 atoms, 102 k-points, cell with vacuum) on 4 vCPUs (Intel Xeon).", "r²SCAN single point, 6 runs: from 39 s (10 atoms, 1,190 k-points) to 2.5 min (40 atoms, 63 k-points, cell with vacuum) on 16 vCPUs (AMD EPYC), summing to 7.6 min.", "Together these used 5.3 vCPU-hours.", "These runs were for 4 cuts of its faces together."]}}